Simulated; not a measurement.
{"formula": "Mg4In3Bi2", "space_group": "P-1", "property": "orbital make-up of the electronic states", "method": {"name": "r²SCAN+rVV10, with Löwdin's projections of the states", "program": "our DFT code", "known_error": "In our tests on 61 crystals, our DFT code and VASP agreed within 0.05 eV on a centre and 1 point on a share nine times in ten, but another choice of orbitals often changes a share by 10 to 60% of itself, and typically moves a centre by 0.1 eV, or by 0.3 for an early metal's d and 0.7 for a metal's p."}, "notes": ["Our DFT code projects the states on free atoms' orbitals, made orthogonal by Löwdin's method, and our own script averages over energy, so counts and shares are approximate.", "A shell's centre is the mean energy of the middle 80% of its filled states, over all its element's atoms, and its marks are the means around their 10% and 90% points. Its count includes its share of the bonds, so a formally empty shell has one too.", "Energies are from the Fermi level, and states are counted down to −17 eV. A shell may have gaps between its marks, so its centre is a mean and needn't be a level. Weight in a distant band can pull a mark far out, and the centre too.", "Densities of states are of both spins, and are converged to about 5%, except beside narrow peaks and in dips. Those at the Fermi level are averaged over about 0.1 eV, so beside a steep edge they take in its tail.", "The rest of the states lies in shells that aren't named, such as most elements' outer s, or in no orbital, as between the atoms. Most metals' empty p shells aren't projected on, so their neighbours' counts and shares take in part of that weight.", "These states are calculated without spin–orbit coupling, which would split Bi 6p and In 5p.", "The remaining notes are on the crystal's structure and ground state.", "The crystal's structure is within 0.1 Å of space group C2/m."], "values": {"filled_shells": {"In 5s": {"electrons_per_atom": 1.6, "centre_eV": -5.07, "lower_mark_eV": -7.7, "upper_mark_eV": -1.1}, "In 5p": {"electrons_per_atom": 2.4, "centre_eV": -3.14, "lower_mark_eV": null, "upper_mark_eV": -0.6}, "Bi 6s": {"electrons_per_atom": 1.9, "centre_eV": -11.1, "lower_mark_eV": -12.0, "upper_mark_eV": -4.7}, "Bi 6p": {"electrons_per_atom": 3.9, "centre_eV": -3.12, "lower_mark_eV": -6.2, "upper_mark_eV": -0.8}}, "states_at_the_fermi_level_per_eV_per_atom": 0.39, "mean_states_per_eV_per_atom_in_ranges_from_the_fermi_level": {"−1.5 to 0 eV": 0.38, "−0.3 to 0 eV": 0.36, "0 to 0.3 eV": 0.42, "0 to 1.5 eV": 0.43}, "shares_at_the_fermi_level_percent": {"In 5p": 40, "Bi 6p": 23, "In 5s": 10, "Bi 6s": 2, "the rest": 25}, "states_at_the_fermi_level_per_eV_per_atom_of_its_element": {"In 5s": 0.12, "In 5p": 0.47, "Bi 6s": 0.035, "Bi 6p": 0.41}}, "structure": {"cell": {"a": 4.566, "b": 5.448, "c": 10.06, "alpha": 80.71, "beta": 89.79, "gamma": 65.2}, "sites": [["Mg", "2i", 0.0079, 0.9844, 0.3366], ["Mg", "2i", 0.3441, 0.3118, 0.1154], ["In", "1a", 0, 0, 0], ["In", "2i", 0.3365, 0.3257, 0.4475], ["Bi", "2i", 0.326, 0.3498, 0.7956]], "relaxed_in": "r²SCAN+rVV10", "starting_structure": "a calculated one from the Alexandria database"}, "ground_state": {"method": "r²SCAN+rVV10", "program": "our DFT code", "energy_above_hull_meV_per_atom": 127, "magnetic_order": "none"}, "notes_on_the_results": {"notes": ["Part of In 5p lies far down, among the s bands, which pull its lower mark down to −8.1 eV, so that isn't given as a value.", "Within 1.5 eV of the Fermi level the density of states, per eV and atom and averaged over about 0.1 eV, is highest (0.48) at +1.35 eV. Within 1.5 eV of the Fermi level it is lowest (0.35) at −0.15 eV."]}, "run_times": {"this_property": ["Our DFT code, r²SCAN+rVV10 single point with density of states (9 atoms, 252 k-points, 1,568-point k-mesh for the density of states): 65 s on 16 vCPUs (AMD EPYC)."]}}